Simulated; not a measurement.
{"material": "amorphous Si₅₉Sr₃₃Ca₈ oxynitride with 49% N", "nominal_atomic_percent": {"Ca": 3.51, "N": 27.48, "O": 28.6, "Si": 25.91, "Sr": 14.49}, "how_its_cells_were_made": "The learned potential PET-MAD-S 1.6 cooled 6 melts of about 102 atoms (starting temperature 3500 to 4200 K) at 77 to 92 K/ps, with its pressure corrected to DFT's, to 45% of their starting temperature, and then to 300 K in a few ps. VASP, in r²SCAN+rVV10 without spin, then relaxed each glass's atoms and volume at 0 K. Springs kept the hot anions from pairing. So fast a quench leaves more disorder than a real glass has, and the composition may really crystallise or unmix.", "cell": "Number 4 of 6. One cell's values scatter about the glass's.", "atoms_in_the_cell": {"Ca": 3, "N": 28, "O": 30, "Si": 27, "Sr": 15}, "structure": {"method": "A learned potential's quench, last relaxed in r²SCAN+rVV10 by our DFT code.", "cubic_cell_side_angstrom": 11.42, "positions_angstrom": {"Ca": [[0.94, 8.96, 1.09], [8.84, 7.32, 6.35], [3.01, 1.7, 9.65]], "N": [[7.52, 1.56, 5.35], [7.7, 5.63, 4.41], [1.4, 6.01, 3.04], [1.08, 2.96, 4.24], [0.23, 1.51, 1.94], [11.29, 10.86, 0.18], [0.57, 4.87, 9.79], [9.19, 10.87, 4.1], [6.62, 7.85, 6.92], [8.66, 5.99, 2.04], [3.0, 1.38, 2.87], [4.77, 11.2, 1.25], [5.26, 8.07, 9.43], [2.81, 3.51, 10.92], [5.2, 5.76, 7.88], [7.06, 9.92, 2.45], [10.53, 10.65, 8.89], [1.5, 7.48, 5.15], [7.78, 3.26, 2.81], [10.35, 6.28, 4.5], [5.36, 4.49, 10.46], [7.91, 10.19, 8.03], [6.01, 0.92, 3.43], [6.33, 10.53, 10.24], [6.72, 10.15, 5.28], [4.04, 6.68, 3.7], [0.52, 2.09, 10.6], [3.49, 5.37, 1.2]], "O": [[5.89, 5.13, 2.23], [10.69, 8.41, 10.83], [8.42, 8.2, 4.07], [7.06, 3.9, 8.39], [1.21, 7.26, 8.76], [9.19, 5.37, 7.6], [11.33, 8.4, 3.0], [0.93, 0.82, 5.89], [3.12, 6.05, 9.94], [8.14, 1.08, 9.55], [8.93, 4.41, 10.14], [5.6, 3.36, 4.53], [11.17, 3.17, 6.69], [10.05, 9.14, 6.55], [2.54, 10.08, 2.4], [2.85, 5.21, 5.62], [2.35, 0.5, 0.4], [1.32, 6.74, 0.25], [7.51, 6.5, 9.25], [0.76, 4.37, 1.0], [8.8, 10.14, 10.82], [3.94, 10.63, 9.96], [4.94, 0.76, 5.99], [5.17, 7.6, 1.49], [10.08, 1.96, 4.73], [5.08, 1.55, 10.58], [5.29, 10.16, 7.69], [9.57, 0.36, 6.68], [7.19, 0.88, 1.01], [4.49, 3.08, 8.1]], "Si": [[1.79, 5.63, 1.44], [2.55, 6.29, 4.42], [10.47, 9.96, 10.42], [1.13, 3.65, 10.85], [3.8, 4.88, 10.9], [6.14, 7.07, 8.39], [7.9, 9.76, 3.93], [3.11, 0.04, 1.8], [0.2, 2.18, 5.47], [0.32, 7.12, 3.91], [4.65, 6.25, 2.17], [0.69, 0.9, 0.38], [7.45, 4.96, 2.83], [6.34, 11.4, 2.04], [1.42, 1.9, 3.02], [5.16, 9.69, 9.27], [6.67, 9.53, 6.95], [8.21, 5.05, 8.86], [1.49, 6.26, 9.97], [9.61, 10.32, 7.55], [8.89, 6.64, 3.65], [7.9, 10.89, 9.66], [5.07, 0.01, 10.99], [9.05, 0.73, 5.16], [6.16, 0.37, 5.07], [5.35, 4.34, 8.75], [6.77, 2.43, 3.89]], "Sr": [[8.75, 3.85, 5.83], [10.56, 3.91, 2.83], [7.31, 2.88, 11.11], [10.15, 6.15, 11.29], [6.99, 8.2, 0.2], [0.29, 9.99, 4.95], [10.42, 1.81, 8.72], [3.26, 7.4, 7.64], [6.21, 1.41, 7.95], [9.4, 0.07, 1.68], [4.53, 2.86, 1.52], [3.43, 2.62, 5.49], [5.48, 5.63, 5.44], [0.39, 5.52, 7.03], [4.61, 9.08, 3.28]]}}, "density": {"method": "The volume that VASP's r²SCAN+rVV10 gave after the learned potential's quench.", "known_error": "It was 4% from the measured density (root mean square) in 45 oxide glasses and dense films.", "g_per_cm3": 3.42}, "thermal_conductivity": {"method": "Calculated by the harmonic theory of Allen and Feldman, in r²SCAN+rVV10 without spin, by our plane-wave PAW DFT code. That relaxed the cell's atoms again at its volume, to 0.003 eV/Å, and found its force constants by perturbation theory, at 500 eV and Γ. They were interpolated to 4×4×4 wavevectors, with the long-ranged forces of the Born charges. A mode's diffusivity sums its couplings to the others by the heat flux, and we gave that sum's delta function a Gaussian's standard deviation of 1.3 meV, which is four spacings of the lower half of the modes. The modes have Bose–Einstein statistics, and the structure is frozen at every temperature. Anharmonicity, the long free paths of sound waves, any electrons' heat and a film's interfaces are left out.", "known_error": "It usually reads low, and it failed its check on films. For about 55 bulk oxide glasses at room temperature, it gave a median 0.8 of the measured value, and 0.65 to 1.1 for eight in ten. About a quarter of those were measured as diffusivities, which we multiplied by our own heat capacities. For 19 oxide and nitride films the median was 0.8 too, but that range was 0.5 to 1.6, and it predicted the changes between one laboratory's films no better than assuming none. In–Zn and In–Ga–Zn oxides read 0.45 to 0.75, and no oxide of Hf or Zr could be checked. Other temperatures are nearly unchecked, and the cold values can be much lower still, as Si₃N₄'s was at 100 K.", "at_300_k_w_per_m_k": 0.606, "along_x_y_and_z_at_300_k_w_per_m_k": [0.657, 0.612, 0.549], "by_temperature_w_per_m_k": {"100 K": 0.315, "150 K": 0.426, "200 K": 0.505, "250 K": 0.563, "300 K": 0.606, "400 K": 0.665, "500 K": 0.701, "600 K": 0.724}}, "dielectric_response": {"method": "Perturbation theory in r²SCAN+rVV10 by our DFT code, on a shifted 2×2×2 mesh, with the ions' part from the harmonic modes at Γ. One soft mode can dominate that part in a cell.", "known_error": "These weren't themselves checked against measurements. In 356 oxide cells both constants were a median 2% above those of a method in VASP, whose static constant erred by about 25% against measured oxides. That one was 1.6 to 1.8 times too high for five of nine films with much La or Zr, and only 0.4 to 0.6 of the four highest measured constants, those of Nb₂O₅, SrTa₂O₆, LaLuO₃ and a bismuth borate.", "electronic_dielectric_constant": 3.23, "static_dielectric_constant": 10.1, "mean_born_charges_e": {"Ca": 2.31, "N": -2.26, "O": -1.94, "Si": 2.89, "Sr": 2.44}}, "run_times": ["r²SCAN+rVV10 relaxation, perturbation theory with a field and Allen–Feldman sums in our DFT code (103 atoms): 495 s on 16 vCPUs (AMD EPYC)."]}